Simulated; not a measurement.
{"formula": "Au2GaAlSe4", "space_group": "I-4", "property": "relaxed structure and formation energy", "method": {"name": "r²SCAN+rVV10", "program": "our DFT code"}, "notes": ["A learned potential took the relaxation's first steps, and DFT finished it. No distortion of lower symmetry was looked for, except any that an order of spins or orbitals brings, so the crystal may be unstable against one.", "The values with spin–orbit coupling rest on a further run, with no atom moved. All the others leave it out. In our tests on six compounds, our DFT code and VASP differed by 0.01 eV per atom on average in the coupling's effect on the formation energy.", "The hull is built from a list of measured and predicted phases of these elements, in the same method. Most of those were relaxed by a learned potential and then loosely by DFT, which in a few left the potential's cell as it was.", "In our tests the cohesive energies of 22 transition metals missed by 0.4 eV per atom on average, and a compound carries its elements' errors in proportion.", "A label such as Au1 counts that element's sites, in the structure's order.", "The formation energy is relative to fcc Au, α-Ga, fcc Al and trigonal Se.", "Our list of phases has no other structure of this formula, so none was compared.", "Its two gaps alone don't show whether spin–orbit coupling has inverted the bands."], "caution": "Some of these results are doubtful; see the notes after them.", "structure": {"cell": {"a": 5.882, "c": 11.111}, "sites": [["Au", "2a", 0, 0, 0], ["Au", "2c", 0, 0.5, 0.25], ["Ga", "2b", 0, 0, 0.5], ["Al", "2d", 0, 0.5, 0.75], ["Se", "8g", 0.223, 0.2511, 0.6258]], "relaxed_in": "r²SCAN+rVV10", "before_relaxation": {"source": "a calculated one from the Open Quantum Materials Database", "space_group": "I-4", "cell": {"a": 5.949, "c": 11.413}, "sites": [["Au", "2a", 0, 0, 0], ["Au", "2c", 0, 0.5, 0.25], ["Ga", "2b", 0, 0, 0.5], ["Al", "2d", 0, 0.5, 0.75], ["Se", "8g", 0.2248, 0.252, 0.6261]]}}, "values": {"formation_energy_eV_per_atom": -0.438, "energy_above_hull_meV_per_atom": 112, "cohesive_energy_eV_per_atom": 3.59, "band_gap_eV": 0.16, "gap_is_direct": true, "least_direct_gap_eV": 0.16, "density_g_per_cm3": 6.97, "volume_Å3_per_atom": 24.02, "magnetic_order": "none", "formation_energy_with_spin_orbit_eV_per_atom": -0.425, "band_gap_with_spin_orbit_eV": 0.1, "least_direct_gap_with_spin_orbit_eV": 0.1, "dimensions_of_bonding": 3, "is_polar": false, "nearest_neighbours_Å": {"Al–Se": 2.4, "Ga–Se": 2.42, "Au–Se": 2.6}, "neighbours": {"Au1": "4 Se at 2.60 Å [AuSe₄ tetrahedron, angles 107 to 115°]", "Au2": "4 Se at 2.60 Å [AuSe₄ tetrahedron, angles 106 to 116°]", "Ga": "4 Se at 2.42 Å [GaSe₄ tetrahedron]", "Al": "4 Se at 2.40 Å [AlSe₄ tetrahedron]", "Se": "1 Al at 2.40 Å, 1 Ga at 2.42 Å and 2 Au at 2.60 Å"}, "lowest_mixture_of_other_formulas": [{"formula": "AuAlSe2", "space_group": "Ibam", "share_of_atoms": 0.5, "formation_energy_eV_per_atom": -0.644, "structure_is_by_analogy": true}, {"formula": "Ga2Se3", "space_group": "Cc", "share_of_atoms": 0.312, "formation_energy_eV_per_atom": -0.694, "structure_is_from": "the Materials Project"}, {"formula": "AuSe", "space_group": "C2/m", "share_of_atoms": 0.125, "formation_energy_eV_per_atom": -0.088, "structure_is_from": "the Materials Project"}, {"formula": "Au", "share_of_atoms": 0.062}], "energy_above_that_mixture_meV_per_atom": 112}, "notes_on_the_results": {"notes": ["With a gap as narrow as this crystal's, r²SCAN+rVV10 can put the wrong valley lowest, as it does in Ge.", "Through its 4 Se, each Au shares corners with 4 Au (Au–Se–Au 102°), 4 Ga and 4 Al. Through its 4 Se, Ga shares corners with 8 Au and 4 Al. Through its 4 Se, Al shares corners with 8 Au and 4 Ga.", "No moments survive from a start with parallel spins.", "The band gap is direct, at Γ.", "In r²SCAN+rVV10, a gap as narrow as this crystal's is often half the real one, or less."], "on_the_method": {"known_error": "On compounds with a large volume per atom in our tests, it missed measured formation enthalpies by 0.06 eV per atom and volumes by 1.7% on average. Its competing phases and elements may have used any of our builds. Put on one zero, their energies agreed within 0.13 meV per atom in nine of ten, but about one magnetic run in fifty ended in another state."}}, "run_times": {"relaxation_and_ground_state": ["The learned potential PET-MAD, first guess at the structure, which DFT may not use (8 atoms): 20 s on 4 vCPUs (AMD EPYC).", "Our DFT code, r²SCAN+rVV10 single point, 6 runs (8 atoms): from 4 s (75 k-points, light settings) to 21 s (200 k-points) on 4 vCPUs (AMD EPYC), summing to 60 s.", "Our DFT code, r²SCAN+rVV10 relaxation (8 atoms, 5×5×5 k-mesh, 4 steps): 9 s on 16 vCPUs (AMD EPYC).", "Our DFT code, r²SCAN+rVV10 single point with band energies (8 atoms, 128 k-points, bands at 97 k-points): 10 s on 16 vCPUs (AMD EPYC).", "Our DFT code, r²SCAN+rVV10 single point with band energies, 2 runs (8 atoms, 128 k-points, bands at 3 k-points): 7 s each on 4 vCPUs (AMD EPYC).", "Our DFT code, r²SCAN+rVV10+SOC single point with band energies, 2 runs (8 atoms, 75 k-points): 9 s (bands at 7 k-points) and 19 s (with a search for the band edges over many further k-points) on 16 vCPUs (AMD EPYC).", "Together these used 19 vCPU-minutes."]}}